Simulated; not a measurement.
{"formula": "Ce2Ru2In3", "space_group": "Pnma", "property": "Bader charges", "method": {"name": "r²SCAN, with Bader's analysis of the density", "program": "our DFT code", "known_error": "In our tests on over 100 crystals, our DFT code's and VASP's mean charges of an element differed by 0.01 e in the median, and by about 0.3 e at most, in perchlorates, where our DFT code's match a calculation with all the electrons."}, "notes": ["Sites are numbered by element in the order of the structure's list, and are given only where an element's atoms differ by 0.05 e or more.", "A Bader charge is not an oxidation state: in a salt it's usually smaller, and in an alloy it also counts how the atoms share the space.", "Our own script averages the atoms' charges, and gives any maximum of the density on a bond between two like atoms of a non-metal or metalloid to those atoms.", "Electrons between the atoms, as in an electride, count as an atom's unless the density has a maximum there.", "The remaining notes are on the crystal's structure and ground state.", "r²SCAN leaves the 4f electron of trivalent Ce at the Fermi level, which can make an insulator a metal. A partly filled 4f shell has several states in r²SCAN, and a calculation can end in one that is up to 0.1 eV per atom above the lowest.", "r²SCAN can give a metal moments that are too large, or that the real one lacks, and can choose the wrong order."], "caution": "The crystal's structure or ground state is in some doubt; see the notes after the results.", "values": {"mean_charges_e": {"Ce": 1.21, "Ru": -1.04, "In": -0.12}, "charges_of_unlike_sites_e": {"Ce1": 1.04, "Ce2": 1.38, "In1": -0.14, "In2": -0.05, "In3": -0.16}, "mean_basin_volumes_Å3": {"Ce": 21.6, "Ru": 23.2, "In": 22.5}}, "structure": {"cell": {"a": 17.642, "b": 4.73, "c": 7.52}, "sites": [["Ce", "4c", 0.075, 0.25, 0.0594], ["Ce", "4c", 0.1484, 0.25, 0.5631], ["Ru", "4c", 0.2056, 0.25, 0.0686], ["Ru", "4c", 0.4727, 0.25, 0.2609], ["In", "4c", 0.3054, 0.25, 0.7746], ["In", "4c", 0.317, 0.25, 0.3595], ["In", "4c", 0.4681, 0.25, 0.8777]], "relaxed_in": "r²SCAN", "starting_structure": "a calculated one from the Materials Project"}, "ground_state": {"method": "r²SCAN", "program": "our DFT code", "energy_above_hull_meV_per_atom": 11, "magnetic_order": "antiferromagnetic", "kind_of_order_is_decided_in_this_method": false}, "notes_on_the_results": {"notes": ["The remaining notes are on the crystal's structure and ground state.", "The magnetic order is undecided, since the lowest states are too close to rank with confidence."]}, "run_times": {"this_property": ["Our DFT code, r²SCAN single point with Bader charges (56 atoms, 80 k-points, spin-polarised): 67 min on 16 vCPUs (AMD EPYC)."]}}